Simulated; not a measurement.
{"formula": "Ti4MoIn3", "space_group": "P4/mmm", "property": "orbital make-up of the electronic states", "method": {"name": "r²SCAN, with Löwdin's projections of the states", "program": "our DFT code", "known_error": "In our tests on 61 crystals, our DFT code and VASP agreed within 0.05 eV on a centre and 1 point on a share nine times in ten, but another choice of orbitals often changes a share by 10 to 60% of itself, and typically moves a centre by 0.1 eV, or by 0.3 for an early metal's d and 0.7 for a metal's p."}, "notes": ["Our DFT code projects the states on free atoms' orbitals, made orthogonal by Löwdin's method, and our own script averages over energy, so counts and shares are approximate.", "A shell's centre is the mean energy of the middle 80% of its filled states, over all its element's atoms, and its marks are the means around their 10% and 90% points. Its count includes its share of the bonds, so a formally empty shell has one too.", "Energies are from the Fermi level, and states are counted down to −17 eV. A shell may have gaps between its marks, so its centre is a mean and needn't be a level. Weight in a distant band can pull a mark far out, and the centre too.", "Densities of states are of both spins, and are converged to about 5%, except beside narrow peaks and in dips. Those at the Fermi level are averaged over about 0.1 eV, so beside a steep edge they take in its tail.", "The rest of the states lies in shells that aren't named, such as most elements' outer s, or in no orbital, as between the atoms. Most metals' empty p shells aren't projected on, so their neighbours' counts and shares take in part of that weight.", "These states are calculated without spin–orbit coupling, which would split In 5p."], "caution": "The crystal's structure or ground state is in some doubt; see the notes after the results.", "values": {"filled_shells": {"Ti 3d": {"electrons_per_atom": 2.9, "centre_eV": -1.5, "lower_mark_eV": -3.8, "upper_mark_eV": -0.3}, "Mo 4d": {"electrons_per_atom": 5.5, "centre_eV": -2.01, "lower_mark_eV": -3.4, "upper_mark_eV": -0.8}, "In 5s": {"electrons_per_atom": 1.1, "centre_eV": -6.31, "lower_mark_eV": -8.6, "upper_mark_eV": -3.2}, "In 5p": {"electrons_per_atom": 2.4, "centre_eV": -3.04, "lower_mark_eV": -6.8, "upper_mark_eV": -1.0}}, "states_at_the_fermi_level_per_eV_per_atom": 0.56, "mean_states_per_eV_per_atom_in_ranges_from_the_fermi_level": {"−1.5 to 0 eV": 0.86, "−0.3 to 0 eV": 0.63, "0 to 0.3 eV": 0.68, "0 to 1.5 eV": 1.11}, "shares_at_the_fermi_level_percent": {"Ti 3d": 77, "In 5p": 9, "Mo 4d": 9, "In 5s": 1, "the rest": 4}, "states_at_the_fermi_level_per_eV_per_atom_of_its_element": {"Ti 3d": 0.87, "Mo 4d": 0.4, "In 5s": 0.01, "In 5p": 0.14}}, "structure": {"cell": {"a": 3.214, "c": 14.18}, "sites": [["Ti", "2g", 0, 0, 0.0991], ["Ti", "2g", 0, 0, 0.3651], ["Mo", "1c", 0.5, 0.5, 0], ["In", "1d", 0.5, 0.5, 0.5], ["In", "2h", 0.5, 0.5, 0.2321]], "relaxed_in": "r²SCAN", "starting_structure": "a calculated one from the Alexandria database"}, "ground_state": {"method": "r²SCAN", "program": "our DFT code", "energy_above_hull_meV_per_atom": 40, "magnetic_order": "antiferromagnetic"}, "notes_on_the_results": {"notes": ["Within 1.5 eV of the Fermi level the density of states, per eV and atom and averaged over about 0.1 eV, is highest (1.92) at +1.40 eV. Within 1.5 eV of the Fermi level it is lowest (0.56) at the Fermi level.", "The remaining notes are on the crystal's structure and ground state.", "Only some starts reach its moments, and DFT often gives such a metal moments that the real one lacks, so this one's may not be real."]}, "run_times": {"this_property": ["Our DFT code, r²SCAN single point with density of states (16 atoms, 192 k-points, 1,125-point k-mesh for the density of states, spin-polarised): 44 s on 16 vCPUs (AMD EPYC)."]}}